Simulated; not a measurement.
{"formula": "C7H14CuN4S2", "space_group": "P2_1", "property": "Bader charges", "method": {"name": "r²SCAN+rVV10, with Bader's analysis of the density", "program": "our DFT code", "known_error": "In our tests on over 100 crystals, our DFT code's and VASP's mean charges of an element differed by 0.01 e in the median, and by about 0.3 e at most, in perchlorates, where our DFT code's match a calculation with all the electrons."}, "notes": ["Sites are numbered by element in the order of the structure's list, and are given only where an element's atoms differ by 0.05 e or more.", "A Bader charge is not an oxidation state: in a salt it's usually smaller, and in an alloy it also counts how the atoms share the space.", "Our own script averages the atoms' charges, and gives any maximum of the density on a bond between two like atoms of a non-metal or metalloid to those atoms.", "The remaining notes are on the crystal's structure and ground state.", "Without a U, the gap in r²SCAN+rVV10 of a compound with moments on an open d shell can be several times too narrow.", "r²SCAN+rVV10 can choose the wrong magnetic order, or give one to a crystal that really has none."], "caution": "The crystal's structure or ground state is in some doubt; see the notes after the results.", "values": {"mean_charges_e": {"Cu": 1.11, "C": 0.32, "N": -1.25, "H": 0.1, "S": 0.17}, "charges_of_unlike_sites_e": {"C1": 0.3, "C2": 0.27, "C3": 0.55, "C4": 0.27, "C5": 0.01, "C6": 0.33, "C7": 0.5, "N1": -1.06, "N2": -1.4, "N3": -1.43, "N4": -1.13, "H1": 0.04, "H2": 0.01, "H3": 0.05, "H4": 0.04, "H5": 0.07, "H6": 0.03, "H7": 0.01, "H8": 0.06, "H9": 0.04, "H10": 0.05, "H11": 0.41, "H12": 0.04, "H13": 0.43, "H14": 0.04}, "mean_basin_volumes_Å3": {"Cu": 11.2, "C": 9.0, "N": 14.2, "H": 5.9, "S": 29.6}}, "structure": {"cell": {"a": 8.028, "b": 6.809, "c": 10.655, "beta": 109.98}, "sites": [["Cu", "2a", 0.1641, -0.0094, 0.4123], ["C", "2a", 0.0764, 0.9567, 0.1134], ["C", "2a", 0.0839, 0.702, 0.805], ["C", "2a", 0.1227, 0.5327, 0.4628], ["C", "2a", 0.1542, 0.3601, 0.8063], ["C", "2a", 0.239, 0.0758, 0.1207], ["C", "2a", 0.3971, 0.0424, 0.2461], ["C", "2a", 0.3991, 0.0081, 0.7126], ["N", "2a", 0.0076, 0.5021, 0.7853], ["N", "2a", 0.0371, 0.4807, 0.5262], ["N", "2a", 0.3231, -0.0187, 0.598], ["N", "2a", 0.3602, 0.1153, 0.364], ["H", "2a", 0.0193, 0.3115, 0.2067], ["H", "2a", 0.0262, 0.4773, 0.9852], ["H", "2a", 0.1008, 0.2116, 0.7882], ["H", "2a", 0.1106, 0.8006, 0.1241], ["H", "2a", 0.1462, 0.7297, 0.7305], ["H", "2a", 0.1841, 0.7145, 0.9049], ["H", "2a", 0.2098, 0.2331, 0.1096], ["H", "2a", 0.2244, 0.3911, 0.7377], ["H", "2a", 0.2461, 0.3713, 0.909], ["H", "2a", 0.2767, 0.0346, 0.0348], ["H", "2a", 0.3368, 0.2635, 0.3545], ["H", "2a", 0.4291, 0.8861, 0.26], ["H", "2a", 0.4705, 0.0997, 0.4473], ["H", "2a", 0.5126, 0.119, 0.2373], ["S", "2a", 0.2421, 0.6029, 0.3744], ["S", "2a", 0.4925, 0.5388, 0.1301]], "relaxed_in": "r²SCAN+rVV10", "starting_structure": "a measured one from the Crystallography Open Database"}, "ground_state": {"method": "r²SCAN+rVV10", "program": "our DFT code", "energy_above_hull_meV_per_atom": 182, "magnetic_order": "ferromagnetic", "kind_of_order_is_decided_in_this_method": false}, "notes_on_the_results": {"notes": ["The remaining notes are on the crystal's structure and ground state.", "Its volume ends 6% smaller than in the measured structure from which it began. The calculation leaves out thermal and zero-point expansion.", "The magnetic order is undecided, since the lowest states are too close to rank with confidence.", "The gap depends on the order: in r²SCAN+rVV10 and on the same k-points, another state, with opposed spins and no net moment, has a gap that is 0.05 eV wider."]}, "run_times": {"this_property": ["Our DFT code, r²SCAN+rVV10 single point with Bader charges (56 atoms, 72 k-points, spin-polarised): 2.0 min on 16 vCPUs (AMD EPYC)."]}}